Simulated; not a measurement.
{"formula": "Mg3P2", "space_group": "Ia-3", "property": "point defect", "of": {"defect": "Cu on Mg's site"}, "method": {"name": "HSE06 supercell at one k-point, with the atoms held where r²SCAN left them after a search in PBEsol, and corrected for its size", "program": "VASP 6.6.1, with our DFT code for the band gap and the permittivities, and pydefect 0.10.1 for the correction", "known_error": "Only two deep acceptors' levels were checked, which were 0.06 and 0.13 eV deeper than measured; it binds localised holes less deeply than our study in r²SCAN, by up to 2 eV in the widest gaps."}, "notes": ["Each charge's spin was chosen at a k-point that splits degenerate levels, and in PBEsol unless another came close there, so a higher one may be the true one. Only the nearest neighbours are listed, so longer bonds may be left out.", "The remaining notes are on the crystal's structure and ground state.", "The gap in r²SCAN is typically 20 to 30% too narrow, by our tests."], "caution": "Some of these results are doubtful; see the notes after them.", "structure": {"cell": {"a": 12.011}, "sites": [["Mg", "48e", 0.1038, 0.1362, 0.6299], ["P", "8a", 0, 0, 0], ["P", "24d", 0.2737, 0, 0.25]], "relaxed_in": "r²SCAN", "starting_structure": "a measured one from the Crystallography Open Database"}, "values": {"host_band_gap_eV": 2.24, "stable_charges": [2, 1, 0, -1], "transition_levels": [{"charges": "+2/+1", "above_valence_band_eV": 0.15, "below_conduction_band_eV": 2.09}, {"charges": "+1/0", "above_valence_band_eV": 0.21, "below_conduction_band_eV": 2.03}, {"charges": "0/-1", "above_valence_band_eV": 0.62, "below_conduction_band_eV": 1.62}]}, "ground_state": {"method": "r²SCAN", "program": "our DFT code", "energy_above_hull_meV_per_atom": 0, "magnetic_order": "none"}, "notes_on_the_results": {"notes": ["Charges from +3 to −3 were calculated, in a supercell of 80 atoms whose images lie 12.0 Å apart. There, at one mean-value k-point, away from Γ, VASP relaxed 26 defect structures with PBEsol, and then, with r²SCAN, the best at each charge that the defect held. A relaxation stops, often at its first step in the second functional, once it is predicted to gain under 4 meV more in the first or 8 meV in the second, and that gain is counted. One that runs out of steps may have up to 50 meV left. The size correction (after Kumagai and Oba) uses a static permittivity of 11.0.", "VASP then ran HSE06 on six of the defect's structures and on the perfect cell, with the atoms held. Those are the states that were stable in r²SCAN or might become so, with any other spin that lay lowest in PBEsol but that neither of the two could hold, and the hybrid hasn't tested any other charge. The valence-band top is the perfect cell's highest level, moved by r²SCAN's step from its k-point to the true top, and the gap of 2.2 eV is HSE06's by our DFT code.", "As the Fermi level rises through the gap, the defect's charge goes from +2 to +1, then 0, then −1. (+2/+1) lies 0.15 eV above the valence-band top and 2.09 eV below the conduction-band bottom. (+1/0) lies 0.21 eV above the valence-band top and 2.03 eV below the conduction-band bottom. (0/−1) lies 0.62 eV above the valence-band top and 1.62 eV below the conduction-band bottom.", "Counting from the valence-band top, the study from r²SCAN's energies, in the same gap, has (+1/0) unsettled at 0.34 eV; (0/−1) at 0.96 eV. That study's energy at a charge of 0 isn't plain r²SCAN's, whose self-interaction tends to spread a carrier. The trapped hole's energy is taken from its orbital, as calculated in the same structure without that carrier.", "At a charge of −1, it has 4 P at 2.48 to 2.56 Å, where Mg had 4 P at 2.53 to 2.63 Å. At a charge of 0, with one unpaired electron and 57% of the atoms' spin on one Cu and one P, it has 4 P at 2.46 to 2.51 Å, where Mg had 4 P at 2.53 to 2.63 Å. At a charge of +1, with two unpaired electrons and 68% of the atoms' spin on one Cu and three P, it has 4 P at 2.42 to 2.45 Å, where Mg had 4 P at 2.53 to 2.63 Å. At a charge of +2, with one unpaired electron and 63% of the atoms' spin on one P and one Cu, it has 4 P at 2.29 to 2.45 Å and 1 Mg at 2.68 Å, where Mg had 4 P at 2.53 to 2.63 Å, and lies 0.7 Å off the site, and one P atom has moved 1.5 Å towards the defect's site, and two P have formed a bond of 2.28 Å.", "With self-interaction taken out, the study in r²SCAN traps a hole 0.96 eV from the valence-band top, at a charge of 0. Methods can differ by half an eV or more on such a carrier, even on one structure.", "Where Cu has a partly filled d or f shell, its levels are less sure, since its structures and spins come from semilocal functionals, and a hybrid too can misplace such a shell. That near the valence-band top, and at so high a charge, (+2/+1) may not lie in the gap at all, given the error of the correction for the cell's size.", "The charge +1 is stable by only 0.03 eV, which is within this method's error, so it may not be stable at all."]}, "run_times": {"this_property": ["Our DFT code, r²SCAN single point (40 atoms, 3×3×3 k-mesh): 14 s on 4 vCPUs (AMD EPYC).", "Our DFT code, HSE06 single point (40 atoms, 3×3×3 k-mesh): 93 s on 32 vCPUs (AMD EPYC).", "Our DFT code, r²SCAN single point with band energies (40 atoms, 3×3×3 k-mesh, bands at 4 k-points): 8 s on 16 vCPUs (AMD EPYC).", "Our DFT code, r²SCAN DFPT Γ-point phonons, permittivity and Born charges with their ground state (40 atoms, 3×3×3 k-mesh, further k-points of its own for the field's response): 2.4 min on 16 vCPUs (AMD EPYC).", "pydefect, finite-size charge corrections, 38 runs: 2 to 6 s each on 4 vCPUs, summing to 1.7 min.", "Its runs, timed or not, include those on the perfect crystal, and the semilocal search for the defect's structures."]}}